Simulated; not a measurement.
{"formula": "Sr3Pm2UP6", "space_group": "C2/m", "property": "orbital make-up of the electronic states", "method": {"name": "r²SCAN+rVV10, with Löwdin's projections of the states", "program": "our DFT code", "known_error": "In our tests on 61 crystals, our DFT code and VASP agreed within 0.05 eV on a centre and 1 point on a share nine times in ten, but another choice of orbitals often changes a share by 10 to 60% of itself, and typically moves a centre by 0.1 eV, or by 0.3 for an early metal's d and 0.7 for a metal's p."}, "notes": ["Our DFT code projects the states on free atoms' orbitals, made orthogonal by Löwdin's method, and our own script averages over energy, so counts and shares are approximate.", "A shell's centre is the mean energy of the middle 80% of its filled states, over all its element's atoms, and its marks are the means around their 10% and 90% points. Its count includes its share of the bonds, so a formally empty shell has one too.", "In reality the 5f states of U are much changed by spin–orbit coupling and by correlation, which are left out, so their figures are only a rough guide.", "The shares of the highest filled and the lowest empty state are means over any states that are degenerate with them. Those within 0.3 eV can differ, since a flatter band nearby can outweigh that state.", "The rest of the states lies in shells that aren't named, such as most elements' outer s, or in no orbital, as between the atoms. Most metals' empty p shells aren't projected on, so their neighbours' counts and shares take in part of that weight.", "The empty d shell of Sr is projected on for the shares, and not for the counts.", "The d shells of Sr, Pm and U are wide enough to take in part of the neighbours' states, so their weight in the filled states can be too high.", "The remaining notes are on the crystal's structure and ground state.", "Pm is calculated as trivalent, with its 4f electrons held in the core, so their moment and levels are left out. Its PAW file is pslibrary's, regenerated with an added f projector that was set by agreement with VASP.", "With spin–orbit coupling a gap in r²SCAN+rVV10 is usually too narrow, so it needn't be nearer the real one than the gap without.", "The ground state's values with spin–orbit coupling are our DFT code's without it, plus the changes that VASP finds in r²SCAN, since our DFT code can't add it with our PAW files that hold 4f electrons in the core."], "caution": "The crystal's structure or ground state is in some doubt; see the notes after the results.", "values": {"filled_shells": {"Pm 5d": {"electrons_per_atom": 2.0, "centre_eV": null, "lower_mark_eV": null, "upper_mark_eV": -0.7}, "U 6d": {"electrons_per_atom": 3.0, "centre_eV": null, "lower_mark_eV": null, "upper_mark_eV": -1.2}, "U 5f": {"electrons_per_atom": 2.7, "centre_eV": -0.65, "lower_mark_eV": -1.6, "upper_mark_eV": -0.3}, "P 3p": {"electrons_per_atom": 4.1, "centre_eV": -1.31, "lower_mark_eV": -2.5, "upper_mark_eV": -0.4}}, "shares_within_0.3_eV_of_the_valence_band_top_percent": {"P 3p": 66, "U 5f": 15, "Sr 4d": 13, "Pm 5d": 3, "U 6d": 1, "the rest": 2}, "shares_within_0.3_eV_of_the_conduction_band_bottom_percent": {"U 5f": 83, "Pm 5d": 7, "Sr 4d": 7, "P 3p": 1, "U 6d": 1, "the rest": 1}, "shares_of_the_highest_filled_state_percent": {"P 3p": 78, "Sr 4d": 19, "the rest": 2}, "shares_of_the_lowest_empty_state_percent": {"U 5f": 77, "Pm 5d": 10, "Sr 4d": 9, "U 6d": 2, "P 3p": 1, "the rest": 1}}, "structure": {"cell": {"a": 7.211, "b": 12.482, "c": 7.356, "beta": 109.13}, "sites": [["Sr", "2a", 0, 0, 0], ["Sr", "4g", 0, 0.3293, 0], ["Pm", "4h", 0, 0.166, 0.5], ["U", "2d", 0, 0.5, 0.5], ["P", "4i", 0.2637, 0, 0.7184], ["P", "8j", 0.2285, 0.3443, 0.7195]], "relaxed_in": "r²SCAN+rVV10", "starting_structure": "a calculated one from the Alexandria database"}, "ground_state": {"method": "r²SCAN+rVV10", "program": "our DFT code", "energy_above_hull_meV_per_atom": 29, "magnetic_order_without_4f_moments": "none"}, "notes_on_the_results": {"notes": ["Part of Pm 5d lies far down, among the s bands, which pull its lower mark down to −8.4 eV, and can pull its centre too, which comes out at −2.16 eV, so neither is given as a value.", "Part of U 6d lies far down, among the s bands, which pull its lower mark down to −8.9 eV, and can pull its centre too, which comes out at −3.12 eV, so neither is given as a value.", "Energies are from the valence-band top, and states are counted down to −12 eV, or −17 for Pm 5d, U 6d and P 3p. A shell may have gaps between its marks, so its centre is a mean and needn't be a level. Weight in a distant band can pull a mark far out, and the centre too.", "The remaining notes are on the crystal's structure and ground state.", "The ground state's band edges weren't searched for again with spin–orbit coupling, so its gap with that may be too wide.", "At its size, the gap in r²SCAN+rVV10 is typically 20 to 40% too narrow, by our tests, and can be under half the real one."]}, "run_times": {"this_property": ["Our DFT code, r²SCAN+rVV10 single point with density of states, 2 runs (12 atoms, 5×5×5 k-mesh, 800-point k-mesh for the density of states): 57 to 81 s each on 16 vCPUs (Intel Xeon).", "Of these, the runs added for the analysis of the shells (methods run: r²SCAN+rVV10) used 15 vCPU-minutes.", "Of these, the runs added for the analysis of the band edges (methods run: r²SCAN+rVV10) used 22 vCPU-minutes.", "A calculation may also rest on runs that weren't added for it."]}}